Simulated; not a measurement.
{"formula": "Ni2P", "space_group": "P-62m", "property": "relaxed structure and ground state", "method": {"name": "MS2", "program": "VASP 6.6.1", "in_general": "The crystal is relaxed with density functional theory in VASP, a plane-wave PAW code, using MS2, a meta-GGA functional, with spin. DFT starts from a learned potential's guess (PET-MAD or PET-OMat) where that lies near the starting structure, and from the starting structure too where the guess goes far. A few collinear magnetic orders are tried wherever a moment survives, and the relaxation keeps the starting symmetry unless such an order lowers it. All this is at 0 K, for perfectly ordered crystals, without zero-point energy, spin–orbit coupling, a Hubbard U or long-range dispersion forces. VASP gives the energies, forces and stresses, and our own optimiser moves the atoms and the cell, with the stress corrected for the finite cutoff. In our tests, runs on one structure settled in states up to 0.17 eV per atom apart, and volumes were up to 8% too small."}, "values": {"volume_Å3_per_atom": 10.77, "density_g_per_cm3": 7.63, "formation_energy_eV_per_atom": -0.386, "band_gap_eV": 0.0, "magnetic_order": "none"}, "structure": {"cell": {"a": 5.799, "c": 3.328}, "sites": [["Ni", "3f", 0.4048, 0, 0], ["Ni", "3g", 0.7422, 0, 0.5], ["P", "1a", 0, 0, 0], ["P", "2d", "1/3", "2/3", 0.5]], "relaxed_in": "MS2", "starting_structure": "a measured one from the Crystallography Open Database", "before_relaxation": {"space_group": "P-62m", "cell": {"a": 5.859, "c": 3.382}, "sites": [["Ni", "3f", 0.4043, 0, 0], ["Ni", "3g", 0.7425, 0, 0.5], ["P", "1a", 0, 0, 0], ["P", "2d", "1/3", "2/3", 0.5]]}}, "measured": ["Measured at an unlisted temperature: a = 5.859 Å and c = 3.382 Å (Arkiv foer Kemi 23, 335, 1965; COD 1537576). The relaxed volume is 3.6% smaller. In the measured cell, the relaxed fractional coordinates put every atom within 0.01 Å of its measured place."], "notes_on_the_results": {"notes": ["Relaxed Ni₂P: space group P-62m, 9 atoms in the primitive cell, 10.77 Å³ per atom, 7.63 g/cm³", "Neighbours: Ni1 has 5 P (1 at 2.35 and 4 at 2.42 Å) and 6 Ni (2 at 2.57 and 4 at 2.65 Å). Ni2 has 4 P (2 at 2.19 and 2 at 2.24 Å) and 8 Ni (2 at 2.57, 2 at 2.59 and 4 at 2.65 Å) [NiP₄ tetrahedron, angles 96 to 115°]. P1 has 9 Ni (6 at 2.24 and 3 at 2.35 Å) [PNi₉ tricapped trigonal prism]. P2 has 9 Ni (3 at 2.19 and 6 at 2.42 Å) [PNi₉ tricapped trigonal prism].", "Formation energy: −0.386 eV per atom, from ferromagnetic fcc Ni (space group Fm-3m) and black P (space group Cmce; measured enthalpies usually start from red P or else from white P, which lies higher).", "Magnetism: no moments. No lower state came from starting with parallel or opposed spins.", "Band gap (MS2): none, so it is a metal. The density of states at the Fermi level, averaged over about 0.1 eV, is 0.58 per eV per atom."]}, "run_times": {"this_calculation": ["VASP, MS2 single point, 9 runs (9 atoms): from 3.5 min (360 k-points, light settings) to 26 min (360 k-points, spin-polarised, light settings) on 4 vCPUs, summing to 1.8 h.", "VASP, MS2 single point, 2 runs (18 atoms, 180 k-points, spin-polarised, light settings): 7.3 to 13 min each on 16 vCPUs.", "The learned potential PET-OMat, finite-difference Hessian to precondition DFT's relaxation (9 atoms): 9 s on 4 vCPUs (AMD EPYC).", "VASP, MS2 relaxation (9 atoms, 225 k-points, 4 steps): 6.0 min on 16 vCPUs (AMD EPYC).", "VASP, MS2 single point with band energies (9 atoms, 588 k-points, bands at 120 k-points): 7.5 min on 16 vCPUs (AMD EPYC).", "Together these used 16 vCPU-hours."]}}